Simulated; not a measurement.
{"formula": "TlPbMnCl5", "space_group": "C2/c", "property": "effective masses", "method": {"name": "r²SCAN+U+rVV10 without spin–orbit coupling or phonons, as the bare bands' conductivity masses, averaged over each edge's carriers at 300 K", "program": "The DFT code and BoltzTraP2 26.3.1"}, "notes": ["A carrier's mass is the harmonic mean over directions.", "The distance to the next band is the least at one k-point, among the states within 0.1 eV of the edge.", "Spin–orbit coupling on its heavy atoms can change the masses markedly.", "The moments are held in their order, which a real crystal may have lost at 300 K. Another order, even of nearly the same energy, can halve or double a heavy mass.", "These masses can depend strongly on the U, and with the same U two codes differed by a quarter in one of our tests. Real carriers in such a crystal may hop as small polarons, which are left out.", "Coordinates of k are in the reciprocal axes of the conventional cell.", "The remaining notes are on the crystal's structure and ground state.", "In our tests on five chlorides and bromides, the gap in r²SCAN with a U was up to 1.5 eV too narrow.", "With spin–orbit coupling a gap in r²SCAN+U+rVV10 is usually too narrow, so it needn't be nearer the real one than the gap without.", "r²SCAN+U+rVV10 can choose the wrong magnetic order, or give one to a crystal that really has none."], "caution": "Some of these results are doubtful; see the notes after them.", "structure": {"cell": {"a": 8.904, "b": 12.398, "c": 9.683, "beta": 112.3}, "sites": [["Tl", "4e", 0, 0.355, 0.25], ["Pb", "4a", 0, 0, 0], ["Mn", "4e", 0, 0.6815, 0.25], ["Cl", "4e", 0, 0.111, 0.25], ["Cl", "8f", 0.1311, 0.2085, 0.63], ["Cl", "8f", 0.1707, 0.4271, 0.9521]], "relaxed_in": "r²SCAN+U+rVV10 (U = 1.7 eV on Mn)", "starting_structure": "a calculated one from the Alexandria database"}, "values": {"electron_mass_mₑ": 1.1, "electron_masses_by_direction_mₑ": {"along b": 0.8, "at 6° from [101]": 1.1, "at 11° from [10−1]": 2.1}, "electron_density_of_states_mass_mₑ": 1.9, "effective_density_of_conduction_states_at_300_K_per_cm3": 6.5e+19, "conduction_bottom_at": "zone-boundary point k = (0.5, 0.5, −0.5)", "distance_to_the_next_conduction_band_of_its_spin_eV": 0.13, "hole_mass_mₑ": 3.8, "hole_masses_by_direction_mₑ": {"at 7° from c": 1.8, "at 7° from the normal to the bc plane": 8.0, "along b": 8.8}, "hole_density_of_states_mass_mₑ": 6.1, "effective_density_of_valence_states_at_300_K_per_cm3": 3.7e+20, "valence_top_at": "near k = (0.17, 0.98, 0.08)", "distance_to_the_next_valence_band_of_its_spin_eV": 0.08}, "ground_state": {"method": "r²SCAN+U+rVV10", "program": "dft", "energy_above_hull_meV_per_atom": 96, "magnetic_order": "antiferromagnetic"}, "notes_on_the_results": {"on_the_method": {"known_error": "We have no test on magnets or on bands as narrow as its holes', whose masses depend strongly on the functional and the U, and whose real carriers often hop as small polarons."}}, "run_times": {"this_property": ["r²SCAN+U+rVV10 single point with band energies, 6 runs (16 atoms, 84 k-points, spin-polarised): from 40 s (bands at 1 k-point) to 4.3 min (bands at 320 k-points) on 16 vCPUs (Intel Xeon), summing to 15 min.", "BoltzTraP2, band interpolation and Boltzmann transport (16 atoms, 12 bands, 530 irreducible k-points): 7 s on 4 vCPUs (AMD EPYC).", "Together these used 4.0 vCPU-hours."]}}